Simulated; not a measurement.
{"formula": "RbBa2PaO5", "space_group": "Immm", "property": "electric field gradients and quadrupole couplings", "method": {"name": "r²SCAN", "program": "dft", "known_error": "In our tests on 74 crystals, 83 quadrupole couplings of various elements lay typically 10% from the measured ones, and within 25% four times in five, though small ones can be far off."}, "notes": ["The gradients are for atoms at rest. Vzz is the tensor's principal value of largest size. A coupling is the size of eQVzz/h, for the isotope's tabulated quadrupole moment Q (Stone, IAEA, INDC(NDS)-0833, 2021). A site's number counts its element's sites in the structure's order. The gradients are calculated with harder PAW data than usual, which can change the gradients at elements other than Pa by about a tenth.", "Spin–orbit coupling is left out, which can move the gradients at and beside Pa. In our tests it moved some heavy elements' by next to nothing, and Bi's in Bi₂Se₃ by over half.", "The remaining notes are on the crystal's structure and ground state.", "Few compounds of Pa have been made, so a missing competing phase is likelier than usual.", "Where empty 5f levels set the gap, that in r²SCAN can be far narrower than a hybrid functional's, and we haven't tested it against measurement.", "With spin–orbit coupling a gap in r²SCAN is usually too narrow, so it needn't be nearer the real one than the gap without."], "caution": "Some of these results are doubtful; see the notes after them.", "values": {"sites": {"Rb": {"Vzz_1e21_V_per_m2": 6.5, "asymmetry": 0.04, "isotope": "87Rb", "quadrupole_coupling_size_MHz": 21.0, "highest_NQR_line_MHz": 10.5}, "Ba": {"Vzz_1e21_V_per_m2": 10.8, "asymmetry": 0.48, "isotope": "137Ba", "quadrupole_coupling_size_MHz": 61.6, "highest_NQR_line_MHz": 32.0}, "Pa": {"Vzz_1e21_V_per_m2": -27.0, "asymmetry": 0.8, "Vzz_axis": "along c"}, "O1": {"Vzz_1e21_V_per_m2": -0.86, "asymmetry": 0.53, "isotope": "17O", "quadrupole_coupling_size_MHz": 0.531, "highest_NQR_line_MHz": 0.152}, "O2": {"Vzz_1e21_V_per_m2": -2.04, "asymmetry": 0.71, "isotope": "17O", "quadrupole_coupling_size_MHz": 1.26, "highest_NQR_line_MHz": 0.351}}}, "structure": {"cell": {"a": 4.432, "b": 6.614, "c": 12.456}, "sites": [["Rb", "2a", 0, 0, 0], ["Ba", "4j", 0.5, 0, 0.2739], ["Pa", "2c", 0.5, 0.5, 0], ["O", "2d", 0.5, 0, 0.5], ["O", "8l", 0, 0.2173, 0.3689]], "relaxed_in": "r²SCAN", "starting_structure": "a calculated one from the Alexandria database"}, "ground_state": {"method": "r²SCAN", "program": "dft", "energy_above_hull_meV_per_atom": 11, "magnetic_order": "none"}, "notes_on_the_results": {"notes": ["Where the asymmetry is near 1, Vzz's sign and axis say little."]}, "run_times": {"this_property": ["r²SCAN single point with electric field gradients (9 atoms, 192 k-points, 800 eV cutoff): 73 s on 4 vCPUs (Intel Xeon)."]}}